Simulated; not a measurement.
{"molecule": "TiCl2Br2", "what": "The cross section and rate for the ionisation of dibromodichlorotitanium by electrons, with its polarisability, in the gas", "formula": "Br2Cl2Ti", "about": "Each species is calculated as one molecule in vacuum, in its lowest form found. Molecules are chosen to fill series, and some have never been made.", "series": ["The ions of MCl2Br2, in the gas", "The ions of TiCl2X2, in the gas", "The ions of TiClₙBr2, in the gas", "The ions of TiCl₄₋ₙBrₙ, in the gas", "The ions of TiCl2Brₙ, in the gas"], "method": {"structure": "The lowest form found of the neutral, a singlet, from starts that the learned potential OrbMol-v2 proposed. It was relaxed in ωB97X-D3(BJ), in PySCF.", "cross_section": "The binary-encounter-Bethe (BEB) model of Kim and Rudd (Phys. Rev. A 50, 3954), a formula with no fitted constant, on the binding and kinetic energies of Hartree–Fock orbitals from PySCF 2.15.1. Those are in def2-TZVP. The level with the largest share (94%) of the orbital that ωB97X-D3(BJ)'s ion lacks is moved to ωB97M-V's vertical ionisation energy, as is any that lies above that, and the others keep Hartree–Fock's energies, which are often too deep. The rates depend strongly on those levels, so they're rougher than the peak. It's the total over all the ions that a collision gives, but leaves out excitation followed by autoionisation. Orbitals of like energies are listed together. Atoms beyond Ne have that basis uncontracted, and SBKJC core potentials, after Huo and Kim (Chem. Phys. Lett. 319, 576). Ionisation from those cores is left out.", "on_G₀W₀'s_levels": "The same sum, on ωB97X-D3(BJ)'s orbitals in that basis, with their binding energies from PySCF's G₀W₀ (density-fitted, by analytic continuation), and with no level moved. Each estimates a band of the photoelectron spectrum, without spin–orbit coupling, though beyond about 20 eV a real band often breaks up into satellites. Levels that DFT puts deeper than 40 eV only keep DFT's energies, and are marked so. A level's make-up is Löwdin's, in the free atoms' orbitals.", "dipole_and_polarisability": "ωB97M-V without its VV10 term, in PySCF, with all electrons in x2c-TZVPPall and diffuse functions. The polarisability is the electronic part alone, from the dipole in small static fields."}, "checks_against_measurements": ["On 1 measured peak cross section of a transition metal's compound, BEB on Hartree–Fock's levels is off by 0.30 Å² (2.0%), but that is too few to judge. BEB on G₀W₀'s levels is off by 9.7%.", "The rates, and the cross sections away from the peak, aren't checked.", "On 23 measured first photoelectron bands of transition metals' compounds (mostly closed shells), G₀W₀ is off by a mean of 0.25 eV (2.6%) and at most 0.7 eV, which passes the limit of 5% that was set beforehand. Their deeper levels aren't checked.", "On 16 measured polarisabilities (of hydrides, halides, three metallocenes and OsO4), ωB97M-V is off by a mean of 0.31 Å³ (3.6%), which passes the limit of 6% that was set beforehand, as do its trends. It had no case like this one, so this counts as unchecked."], "vertical_ionisation_energy_eV": {"ωB97M-V": 10.87, "PBE0-D3(BJ)": 10.61, "r²SCAN-D4": 10.47, "B2GP-PLYP-D3(BJ)": 10.79, "CCSD(T)": 10.87}, "Hartree–Fock_orbitals_[binding_eV,kinetic_eV,electrons]": [[11.7, 19.4, 2, "moved to the ionisation energy"], [11.9, 20.2, 2], [12.2, 20.2, 2], [13.0, 18.9, 2], [13.5, 21.9, 2], [13.8, 26.2, 4], [14.1, 24.7, 6], [15.0, 33.6, 2], [15.3, 26.1, 2], [28.5, 14.7, 4], [30.0, 16.2, 4], [55.2, 66.6, 6], [85.6, 37.7, 2]], "BEB_cross_section_Å²": {"12 eV": 0.167, "15 eV": 1.85, "20 eV": 6.12, "30 eV": 11.3, "50 eV": 15.3, "70 eV": 15.9, "100 eV": 15.3, "200 eV": 11.9, "500 eV": 6.83, "1000 eV": 4.11}, "its_peak": {"eV": 70, "Å²": 15.9}, "BEB_rate_coefficient_for_Maxwellian_electrons_m³_per_s": {"kT = 2 eV": {"value": 2.5e-16, "with_the_methods'_highest_and_lowest_ionisation_energies": [2.5e-16, 2.8e-16]}, "kT = 3 eV": {"value": 2.7e-15, "with_the_methods'_highest_and_lowest_ionisation_energies": [2.7e-15, 2.8e-15]}, "kT = 5 eV": {"value": 2e-14, "with_the_methods'_highest_and_lowest_ionisation_energies": [2e-14, 2.1e-14]}, "kT = 10 eV": {"value": 1.1e-13, "with_the_methods'_highest_and_lowest_ionisation_energies": [1.1e-13, 1.1e-13]}}, "on_G₀W₀'s_levels": {"G₀W₀_levels_[binding_eV,kinetic_eV,electrons,make-up]": [[11.1, 20.4, 4, "81% Br 4p"], [11.4, 21.3, 2, "61% Br 4p, 37% Cl 3p"], [12.1, 20.1, 2, "82% Br 4p"], [12.4, 21.7, 2, "64% Cl 3p, 31% Br 4p"], [12.6, 25.1, 2, "63% Br 4p, 31% Cl 3p"], [12.8, 28.4, 2, "68% Br 4p"], [12.8, 31.1, 2, "51% Cl 3p, 26% Br 4p"], [13.0, 26.6, 4, "66% Cl 3p"], [13.5, 37.1, 2, "78% Cl 3p"], [13.9, 27.1, 2, "79% Cl 3p"], [24.4, 15.2, 4, "90% Br 4s"], [25.2, 16.3, 4, "87% Cl 3s"], [47.1, 65.3, 6, "98% Ti 3p", "DFT's"], [72.5, 37.1, 2, "98% Ti 3s", "DFT's"]], "BEB_cross_section_Å²": {"12 eV": 0.309, "15 eV": 3.03, "20 eV": 7.75, "30 eV": 13.5, "50 eV": 17.6, "70 eV": 18.2, "100 eV": 17.3, "200 eV": 13.3, "500 eV": 7.61, "1000 eV": 4.56}, "its_peak": {"eV": 66, "Å²": 18.2}, "BEB_rate_coefficient_for_Maxwellian_electrons_m³_per_s": {"kT = 2 eV": 3.9e-16, "kT = 3 eV": 3.7e-15, "kT = 5 eV": 2.6e-14, "kT = 10 eV": 1.4e-13}, "agreement": "Its first level, at 10.97 eV, is within 1% of ωB97M-V's vertical ionisation energy without its spin–orbit shift. Its peak is 14% above that on Hartree–Fock's levels, and its rate at kT = 3 eV is 40% above theirs."}, "in_ωB97M-V": {"dipole_moment_D": 0.16, "mean_polarisability_Å³": 16.2}, "atoms_in_ωB97X-D3(BJ)_Å": "Ti 0.000 0.000 0.000; Cl 0.421 -1.963 -0.780; Cl -2.109 0.189 0.394; Br 0.640 1.589 -1.535; Br 1.176 0.324 1.950", "run_times": ["ωB97X-D3(BJ) relaxations of a neutral species, with its vibrations, and its single points in four functionals and with spin–orbit coupling, and its ions at that structure, its Hartree–Fock orbitals and its dipole in small fields, in PySCF (5 atoms): 911 s on 8 vCPUs (AMD EPYC).", "ωB97X-D3(BJ) single points of a neutral and its cation, with the neutral's Hartree–Fock orbitals and G0W0 levels, in PySCF (5 atoms): 222 s on 4 vCPUs (Intel Xeon)."]}